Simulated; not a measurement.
{"formula": "C14H24Cl12MnN8Nb6", "space_group": "Fm-3m", "property": "magnetocrystalline anisotropy and orbital moments", "method": {"name": "r²SCAN with spin–orbit coupling, by second variation with a local stand-in for r²SCAN's exchange–correlation kernel in the spins' response", "program": "dft", "known_error": "We haven't tested its orbital moments against measurements."}, "notes": ["These values belong to the calculated collinear order, which may well not be the real one, and another order would have others.", "The crystal and its order are cubic, so to second order in the coupling no direction is favoured. The fourth-order constant that is left isn't calculated.", "Orbital moments are means over a site's atoms, within atomic spheres, in second variation, and positive where parallel to the atom's spin.", "The finest k-mesh has 16 points, with 469 empty bands and a smearing of 0.05 eV.", "The remaining notes are on the crystal's structure and ground state.", "Without a U, the gap in r²SCAN+rVV10 of a compound with moments on an open d shell can be several times too narrow.", "r²SCAN+rVV10 can choose the wrong magnetic order, or give one to a crystal that really has none."], "caution": "The crystal's structure or ground state is in some doubt; see the notes after the results.", "values": {"anisotropy_constant_MJ_per_m3": null, "spin_magnetisation_T": 0.06, "orbital_moments_μB": {"spins along a": {"Mn": -0.003}}}, "structure": {"cell": {"a": 15.365}, "sites": [["Mn", "4a", 0, 0, 0], ["Nb", "24e", 0.3654, 0, 0], ["C", "24e", 0.219, 0, 0], ["C", "32f", 0.1938, 0.1938, 0.1938], ["N", "8c", 0.25, 0.25, 0.25], ["N", "24e", 0.1435, 0, 0], ["H", "96k", 0.1533, 0.1533, 0.2355], ["Cl", "48i", 0.5, 0.1593, 0.1593]], "relaxed_in": "r²SCAN+rVV10", "starting_structure": "a measured one from the Crystallography Open Database"}, "ground_state": {"method": "r²SCAN+rVV10", "program": "dft", "energy_above_hull_meV_per_atom": 258, "magnetic_order": "ferromagnetic", "kind_of_order_is_decided_in_this_method": false}, "notes_on_the_results": {"notes": ["Spin–orbit coupling is added to the collinear state by second variation. In r²SCAN the spin moments within atomic spheres are Mn 4.23 μB. Without spin–orbit coupling, and on a rough k-mesh, the gap is about 0.9 eV.", "The remaining notes are on the crystal's structure and ground state.", "The magnetic order is undecided, since the lowest states are too close to rank with confidence. The spins lie 10.9 Å or more apart and hardly couple, so they would be paramagnetic at all but the lowest temperatures."]}, "run_times": {"this_property": ["r²SCAN single point with force-theorem magnetic anisotropy (65 atoms, 16 k-points, spin-polarised): 82 s on 16 vCPUs (AMD EPYC)."]}}